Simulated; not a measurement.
{"material": "amorphous Si₈₂C₁₃H₅ at 2.336 g/cm³", "family": "covalent amorphous films", "design": {"base": "Si", "second": "H", "second_percent": 5, "third": "C", "third_percent": 13, "fourth": null, "fourth_percent": 0, "packing": 99}, "nominal_atomic_percent": {"C": 13.0, "H": 5.0, "Si": 82.0}, "method": "One cell of this glass, which learned potentials quenched from the melt and DFT then relaxed. One cell's values scatter about the glass's. Springs hindered gas molecules from forming while it was hot, and where there is Si they also hinder any O from bonding to C or H. The density is an input. So fast a quench leaves far more dangling bonds than a real film has, and the composition may really crystallise or unmix. VASP then calculated the cells in r²SCAN+rVV10 at one k-point, without spin. A cell counts as relaxed if no force is over 0.15 eV/Å. A learned potential proposes how the ions follow a strain or a field, and directions in which it slides are pinned. That can leave one cell's modulus a fifth too high. The moduli are Voigt's averages, an upper bound. Neighbours are counted within 0.4 Å of the sum of their covalent radii but not across four-membered rings, and their means are over the atoms other than hydrogen. The mean bond length averages each kind of bond's median, and leaves out bonds to hydrogen. The formation energy is from the elements' crystals and molecules, whose runs had their own cutoff and k-meshes, with no correction. The electrons' responses are plain r²SCAN's. The spectrum is of independent electrons on a finer mesh, with the empty bands raised by HSE06's shift. The index is at 633 nm, from ε∞ in a finite field, with that spectrum's dispersion. A defect's absorption can pull a cell's index below √ε∞.", "check_against_measurements": {"summary": "Against measurements on deposited films, at their measured densities, this method's mean error, and its root-mean-square error in a change, were: Young's modulus 15% high and 31% (9 cases, and 4 with no value); index 31% high and 76% (10 cases, and 7 with no value); dielectric constant κ 4% low and 23% (13 cases, and 1 with no value). Over amorphous materials of all sorts, they were 1% high and 2% for 50 bond lengths, and 1% high and 13% for 53 coordination numbers. The index did no better than predicting no change. No formation energy or thermal conductivity was compared.", "properties": {"Young's modulus": {"bar": "missed, with an error in a change of 31%, against a bar of 22% and 143% for predicting no change", "least_change_taken_as_resolved": "37%"}, "dielectric constant κ": {"bar": "missed, with an error in a change of 23%, against a bar of 15% and 40% for predicting no change", "least_change_taken_as_resolved": "27%"}, "mean bond length": {"bar": "missed, with an error in a change of 2.7% among films, against a bar of 2% and 22% for predicting no change", "least_change_taken_as_resolved": "4%"}, "mean coordination number": {"bar": "missed, with an error in a change of 13% (15% among films), against a bar of 10% and 69% for predicting no change", "least_change_taken_as_resolved": "17%"}}, "failed": {"refractive index": "an error in a change of 76%, against a bar of 3.5% and 18% for predicting no change"}}, "atoms_in_the_cell": {"C": 14, "H": 6, "Si": 88}, "density_g_per_cm3": 2.336, "youngs_modulus_gpa": 128.217, "mean_coordination": 4.039, "mean_bond_length_angstrom": 2.262, "formation_energy_ev_per_atom": 0.236, "pressure_gpa": -2.565, "bulk_modulus_gpa": 75.583, "shear_modulus_gpa": 52.666, "failures": [], "structure_from_the_learned_potential": {"cubic_cell_side_angstrom": 12.343, "positions_angstrom": {"C": [[11.121, 7.962, 12.108], [12.117, 4.773, 4.387], [4.185, 7.094, 0.976], [11.342, 5.986, 9.589], [0.202, 7.24, 2.448], [0.816, 8.273, 9.798], [1.202, 6.145, 11.981], [1.69, 8.932, 0.398], [5.273, 6.478, 3.798], [2.874, 8.788, 3.244], [2.092, 5.316, 9.298], [1.171, 7.363, 5.267], [3.626, 7.741, 10.556], [2.67, 5.572, 3.27]], "H": [[5.72, 9.951, 6.024], [9.369, 0.966, 12.074], [11.927, 12.06, 0.065], [0.481, 9.97, 2.606], [1.643, 11.652, 0.8], [7.633, 7.456, 3.012]], "Si": [[12.06, 6.593, 0.73], [8.296, 7.816, 5.704], [8.223, 5.161, 1.593], [3.752, 7.108, 2.791], [10.386, 8.874, 5.027], [1.253, 8.761, 2.206], [11.986, 11.304, 11.121], [6.164, 2.867, 3.501], [9.825, 1.935, 3.562], [10.89, 0.394, 6.848], [2.701, 7.444, 12.193], [7.53, 12.192, 5.02], [6.793, 10.743, 6.703], [1.943, 4.775, 7.495], [9.702, 0.848, 8.956], [4.696, 4.025, 10.886], [1.039, 2.079, 9.062], [11.667, 3.398, 3.106], [5.698, 12.248, 8.101], [2.588, 8.853, 9.45], [5.238, 11.121, 10.138], [0.763, 6.367, 10.125], [2.23, 0.646, 5.449], [11.287, 6.029, 7.689], [5.873, 4.432, 7.242], [10.805, 7.682, 3.053], [3.821, 3.603, 6.508], [1.176, 10.935, 5.632], [12.154, 9.018, 8.349], [2.546, 6.618, 6.306], [3.519, 0.327, 3.416], [6.473, 3.529, 9.316], [8.803, 5.439, 5.534], [10.358, 4.32, 9.491], [10.397, 5.5, 3.847], [5.973, 9.806, 2.541], [4.722, 5.268, 0.744], [0.959, 6.158, 3.807], [2.377, 3.694, 10.266], [9.493, 10.902, 1.584], [9.813, 8.544, 1.073], [10.628, 4.717, 1.338], [1.398, 4.268, 0.01], [8.675, 11.986, 12.012], [9.866, 11.226, 10.176], [8.127, 6.548, 10.748], [7.876, 1.762, 2.24], [12.028, 7.786, 6.356], [6.133, 5.133, 2.709], [7.594, 11.596, 2.738], [0.241, 9.053, 11.503], [7.609, 3.239, 0.374], [5.449, 2.263, 0.078], [3.886, 5.442, 4.757], [11.292, 2.322, 10.136], [8.269, 4.25, 10.59], [6.514, 0.378, 11.328], [7.845, 7.258, 0.577], [10.963, 12.321, 2.854], [3.006, 10.978, 10.468], [4.15, 2.254, 2.143], [5.247, 6.659, 7.861], [7.258, 1.298, 9.217], [2.282, 8.893, 5.049], [4.188, 1.218, 6.656], [11.75, 2.869, 0.175], [2.891, 4.25, 1.865], [5.275, 8.752, 10.739], [9.926, 9.195, 9.044], [3.647, 8.411, 7.219], [0.345, 1.501, 1.932], [3.796, 6.106, 9.624], [10.042, 4.168, 7.113], [7.325, 3.617, 5.52], [1.248, 12.201, 9.661], [12.291, 4.116, 6.186], [2.615, 10.571, 0.424], [10.277, 7.338, 10.487], [8.001, 8.959, 7.735], [8.881, 1.71, 5.706], [11.237, 11.184, 4.949], [0.458, 1.851, 6.674], [3.734, 10.404, 2.548], [6.755, 7.715, 9.262], [5.441, 0.907, 4.712], [6.579, 7.89, 3.992], [5.712, 8.274, 0.681], [0.346, 11.196, 7.783]]}}, "structure_relaxed_by_dft": {"cubic_cell_side_angstrom": 12.343, "positions_angstrom": {"C": [[11.117, 7.972, 12.1], [12.112, 4.764, 4.378], [4.19, 7.107, 0.978], [11.314, 5.978, 9.584], [0.21, 7.248, 2.436], [0.811, 8.282, 9.791], [1.214, 6.158, 11.976], [1.695, 8.945, 0.39], [5.283, 6.478, 3.811], [2.883, 8.799, 3.248], [2.075, 5.306, 9.298], [1.173, 7.357, 5.264], [3.635, 7.751, 10.554], [2.679, 5.572, 3.26]], "H": [[5.739, 9.936, 6.012], [9.392, 0.935, 12.083], [11.902, 12.069, 0.055], [0.501, 9.997, 2.606], [1.662, 11.663, 0.776], [7.653, 7.469, 3.005]], "Si": [[12.065, 6.608, 0.719], [8.321, 7.806, 5.686], [8.175, 5.172, 1.582], [3.758, 7.118, 2.787], [10.404, 8.877, 5.019], [1.256, 8.769, 2.2], [11.993, 11.314, 11.116], [6.121, 2.827, 3.489], [9.805, 1.91, 3.553], [10.904, 0.399, 6.896], [2.705, 7.455, 12.186], [7.553, 12.21, 5.039], [6.817, 10.73, 6.687], [1.972, 4.764, 7.496], [9.727, 0.884, 8.977], [4.667, 4.052, 10.867], [1.03, 2.066, 9.094], [11.659, 3.357, 3.105], [5.729, 12.234, 8.101], [2.591, 8.849, 9.442], [5.262, 11.112, 10.137], [0.753, 6.372, 10.11], [2.217, 0.653, 5.496], [11.208, 6.007, 7.673], [5.881, 4.467, 7.249], [10.802, 7.684, 3.045], [3.848, 3.6, 6.539], [1.154, 10.936, 5.624], [12.15, 9.012, 8.332], [2.543, 6.609, 6.305], [3.48, 0.342, 3.435], [6.446, 3.519, 9.325], [8.803, 5.423, 5.492], [10.334, 4.304, 9.499], [10.408, 5.482, 3.787], [5.981, 9.826, 2.559], [4.767, 5.278, 0.711], [0.961, 6.156, 3.791], [2.377, 3.667, 10.265], [9.511, 10.9, 1.59], [9.813, 8.559, 1.074], [10.602, 4.758, 1.327], [1.424, 4.279, 0.021], [8.692, 11.949, 12.008], [9.883, 11.225, 10.156], [8.113, 6.532, 10.777], [7.862, 1.757, 2.244], [12.024, 7.761, 6.347], [6.106, 5.109, 2.72], [7.626, 11.609, 2.758], [0.242, 9.062, 11.493], [7.562, 3.223, 0.385], [5.409, 2.228, 0.051], [3.885, 5.445, 4.767], [11.29, 2.337, 10.184], [8.244, 4.231, 10.597], [6.533, 0.355, 11.331], [7.824, 7.276, 0.593], [10.988, 12.327, 2.834], [3.027, 10.974, 10.456], [4.139, 2.224, 2.118], [5.216, 6.679, 7.876], [7.279, 1.31, 9.21], [2.278, 8.912, 5.051], [4.206, 1.205, 6.681], [11.79, 2.888, 0.253], [2.933, 4.263, 1.854], [5.287, 8.759, 10.727], [9.926, 9.186, 9.033], [3.617, 8.428, 7.204], [0.435, 1.494, 1.99], [3.811, 6.073, 9.667], [9.989, 4.089, 7.106], [7.3, 3.63, 5.507], [1.27, 12.185, 9.649], [12.252, 4.165, 6.202], [2.633, 10.58, 0.408], [10.253, 7.349, 10.485], [8.02, 8.942, 7.724], [8.901, 1.755, 5.717], [11.212, 11.215, 4.949], [0.436, 1.884, 6.709], [3.736, 10.422, 2.551], [6.765, 7.697, 9.259], [5.426, 0.877, 4.714], [6.595, 7.89, 4.001], [5.702, 8.32, 0.683], [0.325, 11.187, 7.777]]}}, "run_times": ["melt and quenches on learned NEPs in LAMMPS, and an anneal on PET-MAD-S 1.6, 6 runs (102 to 108 atoms): 5,771 to 8,025 s each on 4 vCPUs (AMD EPYC).", "r²SCAN+rVV10 relaxation in VASP, 6 runs (102 to 108 atoms): 440 to 1,539 s each on 16 vCPUs (AMD EPYC).", "r²SCAN response to a field in VASP, 2 runs (102 to 104 atoms): 1,753 to 2,241 s each on 16 vCPUs (AMD EPYC).", "r²SCAN+rVV10 force constants in VASP, 2 runs (102 to 104 atoms): 804 to 1,082 s each on 16 vCPUs (AMD EPYC).", "r²SCAN+rVV10 elastic constants in VASP, 6 runs (102 to 108 atoms): 709 to 1,501 s each on 16 vCPUs (AMD EPYC, Intel Xeon).", "HSE06 levels in VASP, 4 runs (102 to 104 atoms): 110 to 150 s each on 16 vCPUs (AMD EPYC).", "r²SCAN optical spectrum in VASP, 4 runs (102 to 104 atoms): 602 to 1,477 s each on 16 vCPUs (AMD EPYC).", "r²SCAN response to a field in VASP, with no result, 2 runs: 87 to 91 s each on 16 vCPUs (AMD EPYC)."]}